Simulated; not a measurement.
{"formula": "CaZn2", "space_group": "P6/mmm", "property": "Bader charges", "method": {"name": "r²SCAN, with Bader's analysis of the density", "program": "our DFT code", "known_error": "In our tests on over 100 crystals, our DFT code's and VASP's mean charges of an element differed by 0.01 e in the median, and by about 0.3 e at most, in perchlorates, where our DFT code's match a calculation with all the electrons."}, "notes": ["A Bader charge is not an oxidation state: in a salt it's usually smaller, and in an alloy it also counts how the atoms share the space.", "Our own script averages the atoms' charges, and gives any maximum of the density on a bond between two like atoms of a non-metal or metalloid to those atoms.", "Electrons between the atoms, as in an electride, count as an atom's unless the density has a maximum there."], "caution": "The crystal's structure or ground state is in some doubt; see the notes after the results.", "structure": {"cell": {"a": 4.431, "c": 3.794}, "sites": [["Ca", "1a", 0, 0, 0], ["Zn", "2d", "1/3", "2/3", 0.5]], "relaxed_in": "r²SCAN", "starting_structure": "a calculated one from the Alexandria database"}, "values": {"mean_charges_e": {"Ca": 1.37, "Zn": -0.69}, "mean_basin_volumes_Å3": {"Ca": 14.6, "Zn": 24.9}}, "ground_state": {"method": "r²SCAN", "program": "our DFT code", "energy_above_hull_meV_per_atom": 28, "magnetic_order": "none"}, "notes_on_the_results": {"notes": ["The remaining notes are on the crystal's structure and ground state.", "The crystal lies 28 meV per atom above another structure of this formula, one from the Materials Project in space group Imma."]}, "run_times": {"this_property": ["Our DFT code, r²SCAN single point with Bader charges (3 atoms, 4,050 k-points): 11 s on 4 vCPUs (AMD EPYC)."]}}